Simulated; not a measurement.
{"film": "CoAl", "face": "CoAl(110)", "precursor": "Co(EtCp)2", "co_reactants": ["AlCl3", "H2"], "abbreviations": {"EtCpH": "1-ethylcyclopentadiene, C7H10", "EtCp": "ethylcyclopentadienyl, C7H9"}, "about": "A calculated cycle of thermal atomic layer deposition (ALD), in growth on one face of the film itself, so it says nothing of nucleation on another material. Its values are calculated, and use a measurement only where they say so. The precursor and the process may never have been tried, and volatility wasn't calculated. * marks an adsorbed species, (g) a gas and (s) a solid. Formulas show which atoms are joined, and no multiple bonds.", "caveat": "In rev-vdW-DF2's tests of this slab with Cl, CO and an adatom, a finer k-mesh than the energies' moved an energy of adsorption by up to 0.02 eV (0.8%), a wider cell (where the site was the same) by 0.006 eV (0.3%), and more held layers by 0.04 eV (1.9%), where the percentages are of those energies' mean size. The clean slab has no moment in rev-vdW-DF2, but r²SCAN+rVV10 has a magnetic state that is 41 meV an atom lower, which isn't used.", "series": ["Thermal ALD on CoAl(110) with AlCl3 and then H2, in which the metal's precursor changes", "Thermal ALD on CoAl(110) from Co(EtCp)2, in which the co-reactant changes", "Thermal ALD from Co(EtCp)2 and AlCl3 and then H2, in which the film or its face changes"], "conditions": "Co(EtCp)2 at 10 Pa for 2 s, then AlCl3 at 100 Pa for 10 s, then H2 at 100 Pa for 10 s, each followed by 5 s in vacuum. Single AlCl3 units are in equilibrium with larger molecules, which are taken to land as such units with no barrier.", "method": {"slab": "The slab was cut from the crystal at rev-vdW-DF2's lattice (a = 2.839 Å), and is 6.2 Å thick, with its lowest 50% of atoms held and Al and Co outermost. It's the face that NiAl and RhAl have lowest in rev-vdW-DF2, and its surface energy is 5% above that of CoAl's own lowest, (210), at the middle of the film's range of chemical potentials.", "dft": "Plane-wave PAW DFT in our DFT code. Each adsorbed fragment and each step was calculated alone on a slab about 11 to 14 Å wide. Learned potentials proposed poses and paths, and rev-vdW-DF2 gave the structures and the adsorbates' harmonic vibrations. r²SCAN+rVV10, optB88-vdW and RPBE are single points on those. optB88-vdW is close kin to rev-vdW-DF2, so their agreement shows little. RPBE has no dispersion, and can leave a molecule unbound on those structures, which acts as a false barrier to its landing, so its kinetics means little for bulky precursors. r²SCAN+rVV10 would make this slab a magnet, so for states with a moment it ran without spin, and rev-vdW-DF2's change with spin was added. ", "network": "The steps were listed by rule: the loss of each ligand, the scissions of small fragments, chosen transfers of H and of ligands, and the ways to volatile products. A step outside that list may be faster. A metal complex or silane that any of our cycles doses is taken only in the pose in which it lands, even where a step makes it on the face. Some have a form that is lower by 0.2 to about 2 eV, so such a step can be far too slow. A larger ligand breaks down only by the one or two routes that a rough search with the learned potential PET-MAD found easiest, and takes H in one order. That choice matters: for one Ru precursor, adding other cycles' carbon fragments cut the growth 7 to 600 times, and the precursor's own deposition thousands of times. The co-reactant by itself runs on all this cycle's steps, which depend on the precursor's ligands, so its own deposit, and whether growth counts as self-limited, can differ greatly between cycles on one face.", "rates": "Harmonic transition-state theory, on the adsorbates' own modes less a saddle's lowest, with those under 50 cm⁻¹ raised to that, and ideal gases with their full entropy. There's no tunnelling, and equivalent paths count once. Diffusion and a molecule's landing in its adsorbed state are assumed to have no barrier. An atom joins or leaves a solid, with no barrier, as a bare adatom. On a flat face a lone one usually lies well above the solid, so the last ligand may leave more easily at a real step or island. A metal atom can also do so with one of the face's O, as at a kink, and in a further run with one halogen. Either can give etching, which may or may not be real. Where DFT's layers of a compound film's own elements, or of Al or Zn, gather into islands, atoms also pass straight between those and the solids, which can speed etching as well as growth, though a step's values are a lone adatom's. Other atoms first have to leave theirs.", "simulation": "Our own mean-field rate equations, with 15 sites a nm² and nothing fitted to measurements, ran from the clean face for up to 100 cycles. Residues can go on building up for thousands, so even a growth that isn't marked as still changing may later fall, or stop. By-products never return, one with a metal, Si or B but no C or H leaves no faster than its vapour pressure in that functional allows (where it isn't also a reactant, and the calculated solids and 100 Pa of O2 can make it up; RPBE's is often many powers of ten above the others', and can give false etching), and the face keeps its structure. In a cycle, residues stay on top and block the face, and a solid that their chemical potentials favour is only noted. The precursor was also run by itself, on the steps that all its cycles on this face share, and once more with its metal's carbides, nitrides, oxides and phosphides free to grow and one atomic layer of the film within reach. Any carbon of its own can also become graphite, with no barrier, in a third such run, and in no other. In those three its own O, and its N except on a nitride, are crowded as its other fragments are. No other solid has a surface of its own, so the model can miss the growth of an oxide that ends a real window. The cycles ended sooner only where they repeated exactly, or were very slow to integrate. Any others are marked as still changing if their deposit varied by over 5% plus 0.005 atoms a nm² in the last 30, unless they swing. A swing's mean can depend on the time steps. The metal and each calculated compound of the film's two elements can grow, with no barrier to nucleation or to mixing, though a bare metal atom reaches a compound only through its pure solid, and one atomic layer of the earlier film can react in each cycle, or in the whole of a reactant's run by itself. Many windows rest on that depth. Bare foreign adatoms that are under 1e-20 a site name no solid, unless the face also holds islands of them, or bare carbon chains.", "crowding": "A fragment's binding weakens as in DFT's layers of it, or of one with the same two or more atoms other than H, and steeply beyond the densest, which a small cell can make too sharp for a large ligand. Any other, and NH3, is raised by the layer's spreading pressure times its van der Waals footprint, and if it's volatile by at most its binding. Any attraction in DFT's layers is left out, unless single atoms gather into islands. A gas with a calculated vapour pressure counts as volatile above 1e-4 Pa, a sharp switch that can itself start or stop the growth. Only this cycle's own layers lend their curves, so another cycle on this face may crowd the same fragment differently. A molecule that may lie on top of the layer takes almost no room, so one that evaporates slowly can pile up past a layer. A metal complex's saddle is raised as its reactants are, and any other by the mean of its two sides. There are no hydrogen bonds between unlike species, so NH3 and H2O are hindered too much. In 5678 of our rev-vdW-DF2 calculations of a fragment or a saddle in a layer of another, made after this rule was chosen, the mean rise was 0.52 eV, and 0.80 eV by this rule, whose mean error was 0.50 eV (77% of the rises' mean size). 40% of those layers were of O, CO, Cl or F, and 75% on pure metals. A full layer can jam, since a step's products need their whole size in it, which can give a false lack of growth. Growth can be very sensitive to those sizes: making one residue 7% smaller cut one cycle's a hundredfold, and giving fragments that differ only in H their own sizes, in place of one, moved some onsets by over 200 K, in several functionals alike. The model also assumes that H crowds only H, that bare metal atoms crowd only each other, that a co-reactant's own O, N, halogen, Si, B, Al or Zn species crowd only each other (but for O beside a halide or oxide precursor), and that all the rest crowd each other. In DFT's layers those groups do crowd each other. The assumption stands in for a real layer's defects and for reactions on top of it, so the groups' amounts can add up to more than a real face holds. One further run has a single group. Where a layer was calculated in two cells, and its lone fragment binds more strongly in the wider one than in the narrower, that gain is left out, as is any smaller repulsion."}, "checks_against_measurements": ["This model missed our pass mark against published processes (70% of each outcome right, and temperatures within 50 K, better than guessing their median and 75% in order). So did an earlier version, whose cases guided its changes. It ran at its own doses, on flat faces, and is fitted to no case, but wasn't built blind to any. Growth counted, self-limited or not, at any temperature that the paper tried, unless one foreign solid stayed favoured. The figures are rev-vdW-DF2's. Its new cases are too few for a pass. Of 6 processes that grew the metal, it grew it in 3, but all of those are just old cases with one more dose. In 6 that grew an oxide or a nitride, it grew no metal, but nothing else either. For 7 precursors, its temperatures of decomposition were a mean 219 K from the published ones (42% of the absolute temperature; +162 K with its sign), or 120 K (23%; +40 K) if their carbon can become graphite, against 85 K for guessing their median. Many of the published ones are only upper bounds, and one is disputed. On the old cases, which are no test of the changes, it grew the metal in 19 of the 24 that did (RPBE in 4, and rev-vdW-DF2 in 2 if every adsorbate crowds every other), and wrongly in 3 of the 11 that didn't. It was off by 78 K (16%; +58 K) in 18 lowest reported temperatures of growth, against 47 K for guessing, and by 267 K (50%; +255 K) in 8 of decomposition, or 126 K (24%; +37 K) with graphite, against 86 K. Temperatures outside 50 to 650 °C count as those ends, and without graphite 9 of the 15 precursors didn't decompose below 650 °C. Most of the processes that grew the metal burn the ligands of Ru, Rh or Ir, and none confirms the model's growth from a chloride, or of a silicide or an aluminide.", "Against the tabulated enthalpies of 26 whole reactions of 12 precursors (halides, carbonyls and RuO₄), for each molecule of precursor, the mean absolute error was 1.57 eV (47% of the mean size) in rev-vdW-DF2, 1.59 (47%) in r²SCAN+rVV10, 1.94 (57%) in optB88-vdW and 1.76 (52%) in RPBE. Every one was too far uphill in every method, so the methods' spread doesn't show this error. VASP repeated three of them in all but RPBE, and was a further 0.05 to 0.36 eV uphill (2% to 13% of the error). In rev-vdW-DF2, 93 differences between them of over 0.3 eV (5.1 on average) were 15% off, and 95% had the right sign. So rev-vdW-DF2 missed our pass mark (0.5 eV and 15%). For 3 that burn two precursors' ligands, the mean absolute error was 5.53 eV (8.9% of the mean size) in rev-vdW-DF2, 4.46 (7.1%) in r²SCAN+rVV10, 5.67 (9.1%) in optB88-vdW and 4.88 (7.8%) in RPBE. So rev-vdW-DF2 missed our pass mark (the same).", "Against 15 barriers of small molecules on Ru, Rh, Ir and NiAl, derived from measurements (three are those of functionals that match molecular beams, one of them RPBE), the mean absolute error was 0.41 eV (46% of the mean size) in rev-vdW-DF2, 0.50 (55%) in r²SCAN+rVV10, 0.35 (39%) in optB88-vdW and 0.16 (18%) in RPBE. On average rev-vdW-DF2 put the 7 from the gas 0.56 eV (77%) too low, the 5 splittings on the surface 0.29 eV (31%) too low and the 3 recombinations 0.28 eV (22%) too high. In rev-vdW-DF2, 29 differences between them of over 0.2 eV (0.87 on average) were 58% off, and 86% had the right sign. So rev-vdW-DF2 missed our pass mark (0.2 eV and 25%, with differences under 50% off and 85% right in sign). RPBE met it. Trends between faces are barely tested. No measured case had a halogen, a precursor or a large ligand, or was on Mo or a silicide.", "Against 9 binding energies of H, O and small molecules on Ru, Rh and Ir, derived from measurements, the mean absolute error was 0.33 eV (29% of the mean size) in rev-vdW-DF2, 0.49 (43%) in r²SCAN+rVV10, 0.33 (29%) in optB88-vdW and 0.29 (25%) in RPBE. In rev-vdW-DF2, all of them were too strong. RPBE's error is mostly that of NH₃ and two alkanes, which it binds too weakly or not at all. In rev-vdW-DF2, 7 differences between them of over 0.2 eV (0.61 on average) were 25% off, and 100% had the right sign. So rev-vdW-DF2 missed our pass mark (0.2 eV and 25%, with differences under 50% off and 85% right in sign). Trends between faces are barely tested. No measured case had a halogen, a precursor or a large ligand, or was on Mo or a compound."], "this_network": {"fragments": 62, "steps": {"with a saddle": 74, "with no saddle on their lowest proposed path": 5, "with an estimated top": 1, "dropped, since a fragment of theirs falls apart by itself": 1}, "layers": 11}, "how_steps_are_given": "Each functional's list is the reaction energy and the barrier (electronic, in eV), and log10 of the rate constant per second at 200, 300 and 400 °C. All are for the bare face, and count from reactants that lie apart, so crowding changes them. A rate is the constant times each reactant's coverage, and a landing's is for one site at its dose's pressure. The bonds and the prefactor are rev-vdW-DF2's, and the prefactor goes with the electronic barrier at 300 °C. The lists of fastest steps rank only scissions, chosen transfers and desorption, and not additions or most other reverse steps, which may be faster.", "cycle": {"simulation": "rev-vdW-DF2's at 400 °C", "outcome": "self-limited growth, off the film's composition, with solid C favoured", "its last cycle's balance for each Co atom, to two figures, without traces but with side reactions, which an endless supply of gas can make huge": "Co(EtCp)2(g) + 0.61 AlCl3(g) + 11 H2(g) → 0.52 CoAl(s) + 0.48 Co(s) + 0.11 AlCl(g) + 4.5 C2H4(g) + 5.1 CH4(g) + 1.8 HCl(g)", "route": "One closed route along that cycle's net flows, for one unit of CoAl. Others run beside it, so its net reaction needn't be the balance.", "net": {"reaction": "Co(EtCp)2(g) + AlCl3(g) + 13/2 H2(g) → CoAl(s) + 7 C2H4(g) + 3 HCl(g)", "electronic energy, and free energy at 200, 300 and 400 °C with each gas at 1 bar, in eV": {"rev-vdW-DF2": [3.74, 2.32, 1.92, 1.54], "r²SCAN+rVV10": [4.06, 2.64, 2.24, 1.86], "optB88-vdW": [3.78, 2.37, 1.96, 1.58], "RPBE": [2.19, 0.78, 0.37, -0.01]}, "agreement": "The functionals agree on the sign at 300 °C, where they differ by up to 1.87 eV, or 115% of its mean size.", "by_other_methods": {"about": "Enthalpy at 298 K, partly from measurement. The gases and the solid's free atoms are in each method, in Gaussians, with rev-vdW-DF2's vibrations. The atoms condense by their elements' measured enthalpies of sublimation (CRC Handbook, 2000), and a compound forms from its elements in rev-vdW-DF2. It has no spin–orbit coupling, whose lowering of a heavy atom would put deposition further downhill. No rate or simulation uses it. Against the tabulated enthalpies of 12 reductions of gaseous halides and oxides by H₂, the mean absolute error was 0.46 eV (20% of the mean size) in ωB97M-V, 0.55 (23%) in ωB97M(2) and 0.35 (15%) in CCSD(T). So ωB97M-V missed our pass mark (0.5 eV and 15%). On the 26 reactions by which the slabs' methods were checked, the mean absolute error was 0.72 eV (21% of the mean size) in ωB97M-V, 0.85 (25%) in ωB97M(2) and 0.32 (9.4%) in CCSD(T). On the 3 that burn ligands, the mean absolute error was 1.68 eV (2.7% of the mean size) in ωB97M-V, 1.68 (2.7%) in ωB97M(2) and 0.32 (2.1%) in CCSD(T) (on the 1 that gave a value). No scored case had Rh or Ir. The double hybrid ωB97M(2) can break down on Ni and Co complexes: it gives 4.0 eV for Ni(CO)4 → Ni + 4 CO, over twice CCSD(T)'s 1.9. No scored case had Co.", "enthalpy_at_25_°C_eV": {"ωB97M-V": 3.41, "ωB97M(2)": 5.27}}}, "doses": [{"dose": "Co(EtCp)2", "sum": "Co(EtCp)2(g) + 2 C* → Co(s) + 2 CCHCHCC* + 3/2 CCHCC* + 25/4 H2(g)", "steps": [{"step": "Co(EtCp)2(g) → Co(EtCp)2*", "rev-vdW-DF2": [-1.73, 0.0, 3.7, 3.7, 3.6], "r²SCAN+rVV10": [-1.8, 0.0, 3.7, 3.7, 3.6], "optB88-vdW": [-1.65, 0.0, 3.7, 3.7, 3.6], "RPBE": [0.12, 0.12, -4.4, -4.1, -3.8]}, {"step": "Co(EtCp)2* → Co(cyclo[C(CHCH3)CHCHCHCH])(EtCp)* + H*", "rev-vdW-DF2": [-0.79, 0.62, 7.2, 8.3, 9.0], "r²SCAN+rVV10": [-0.93, 0.66, 6.8, 7.9, 8.7], "optB88-vdW": [-0.49, 0.67, 6.7, 7.9, 8.7], "RPBE": [0.36, 0.77, 5.7, 7.0, 7.9], "bonds_at_the_saddle": "C–H 1.44 Å", "log10_prefactor": 13.8}, {"step": "Co(cyclo[C(CHCH3)CHCHCHCH])(EtCp)* → Co(EtCp)* + cyclo[C(CHCH3)CHCHCHCH]*", "note": "Its lowest proposed path had no saddle. Any further barrier is the height of a pose on that path over the lowest one.", "rev-vdW-DF2": [-1.03, 0.18, 10.9, 11.3, 11.7], "r²SCAN+rVV10": [-1.05, 11.2, 11.6, 11.9], "optB88-vdW": [-1.26, 0.08, 12.0, 12.2, 12.4], "RPBE": [-1.84, 0.0, 13.0, 13.1, 13.1], "log10_prefactor": 12.9}, {"step": "Co(EtCp)* → Co(cyclo[C(CHCH3)CHCHCHCH])* + H*", "rev-vdW-DF2": [-0.25, 0.68, 7.2, 8.2, 8.9], "r²SCAN+rVV10": [0.74, 6.5, 7.6, 8.4], "optB88-vdW": [0.0, 0.72, 6.8, 7.8, 8.6], "RPBE": [0.31, 0.89, 5.0, 6.3, 7.3], "bonds_at_the_saddle": "C–H 1.75 Å", "log10_prefactor": 14.1}, {"step": "Co(cyclo[C(CHCH3)CHCHCHCH])* → Co* + cyclo[C(CHCH3)CHCHCHCH]*", "rev-vdW-DF2": [0.5, 0.93, 3.3, 5.0, 6.2], "r²SCAN+rVV10": [-0.1, 2.2, 3.8], "optB88-vdW": [0.44, 0.88, 3.9, 5.5, 6.6], "RPBE": [1.03, 2.3, 4.2, 5.5], "bonds_at_the_saddle": "Co–C 2.36 Å", "log10_prefactor": 13.2}, {"step": "cyclo[C(CHCH3)CHCHCHCH]* → cyclo[C(CHCH2)CHCHCHCH]* + H*", "times": "2", "rev-vdW-DF2": [-0.58, 0.26, 10.9, 11.1, 11.3], "r²SCAN+rVV10": [-0.69, 0.18, 11.7, 11.8, 11.9], "optB88-vdW": [0.41, 9.3, 9.8, 10.2], "RPBE": [-0.26, 0.55, 7.8, 8.5, 9.1], "bonds_at_the_saddle": "C–H 1.43 Å", "log10_prefactor": 13.4}, {"step": "cyclo[C(CHCH2)CHCHCHCH]* → cyclo[C(CHCH)CHCHCHCH]* + H*", "times": "2", "rev-vdW-DF2": [-0.23, 11.1, 11.5, 11.8], "r²SCAN+rVV10": [-0.23, 11.0, 11.4, 11.7], "optB88-vdW": [-0.13, 0.47, 9.7, 10.4, 10.8], "RPBE": [9.9, 10.5, 10.9], "bonds_at_the_saddle": "C–H 1.68 Å", "log10_prefactor": 14.5}, {"step": "cyclo[C(CHCH)CHCHCHCH]* → cyclo[C(CCH)CHCHCHCH]* + H*", "times": "2", "rev-vdW-DF2": [-0.34, 0.7, 6.9, 8.0, 8.8], "r²SCAN+rVV10": [-0.56, 0.59, 8.1, 9.0, 9.6], "optB88-vdW": [-0.25, 0.78, 6.0, 7.2, 8.1], "RPBE": [-0.24, 0.8, 5.8, 7.1, 8.0], "bonds_at_the_saddle": "C–H 1.54 Å", "log10_prefactor": 14.1}, {"step": "cyclo[C(CCH)CHCHCHCH]* → cyclo[C(CCH)CCHCHCH]* + H*", "times": "2", "rev-vdW-DF2": [0.04, 0.67, 7.5, 8.6, 9.4], "r²SCAN+rVV10": [0.1, 0.78, 6.4, 7.7, 8.6], "optB88-vdW": [-0.01, 0.63, 8.0, 9.0, 9.7], "RPBE": [-0.07, 0.57, 8.6, 9.5, 10.1], "bonds_at_the_saddle": "C–H 1.68 Å", "log10_prefactor": 14.5}, {"step": "cyclo[C(CCH)CCHCHCH]* → cyclo[C(CC)CCHCHCH]* + H*", "times": "2", "rev-vdW-DF2": [0.17, 1.06, 3.4, 5.2, 6.5], "r²SCAN+rVV10": [0.13, 1.08, 3.2, 5.0, 6.3], "optB88-vdW": [0.18, 1.08, 3.2, 5.0, 6.3], "RPBE": [0.23, 1.13, 2.7, 4.6, 6.0], "bonds_at_the_saddle": "C–H 1.56 Å", "log10_prefactor": 14.5}, {"step": "cyclo[C(CC)CCHCHCH]* → CCHCHCHCCC*", "times": "2", "rev-vdW-DF2": [0.21, 0.87, 4.8, 6.4, 7.5], "r²SCAN+rVV10": [0.2, 0.93, 4.2, 5.9, 7.0], "optB88-vdW": [0.2, 0.84, 5.0, 6.6, 7.6], "RPBE": [0.2, 0.81, 5.4, 6.8, 7.9], "bonds_at_the_saddle": "C–C 2.18 Å", "log10_prefactor": 14.0}, {"step": "CCHCHCHCCC* → CCHCHCHC* + C2*", "times": "2", "rev-vdW-DF2": [-0.69, 0.33, 9.8, 10.3, 10.7], "r²SCAN+rVV10": [-0.68, 0.27, 10.3, 10.8, 11.1], "optB88-vdW": [-0.75, 0.34, 9.6, 10.2, 10.6], "RPBE": [-0.79, 0.36, 9.4, 10.0, 10.5], "bonds_at_the_saddle": "C–C 1.86 Å", "log10_prefactor": 13.2}, {"step": "CCHCHCHC* → CCHCHCC* + H*", "times": "2", "rev-vdW-DF2": [0.36, 1.83, -4.7, -1.6, 0.6], "r²SCAN+rVV10": [0.25, 1.78, -4.2, -1.1, 1.0], "optB88-vdW": [0.44, 1.93, -5.7, -2.4, -0.1], "RPBE": [0.56, 2.08, -7.3, -3.7, -1.2], "bonds_at_the_saddle": "C–H 1.55 Å", "log10_prefactor": 14.5}, {"step": "2 C* → C2*", "rev-vdW-DF2": [0.5, 1.68, -4.3, -1.2, 1.0], "r²SCAN+rVV10": [0.77, 1.94, -7.0, -3.5, -1.0], "optB88-vdW": [0.38, 1.67, -4.2, -1.1, 1.1], "RPBE": [0.2, 1.73, -4.9, -1.7, 0.6], "bonds_at_the_saddle": "C–C 2.00 Å", "log10_prefactor": 13.6}, {"step": "C2* + H* → CHC*", "times": "3/2", "rev-vdW-DF2": [-0.28, 1.02, 2.3, 4.2, 5.5], "r²SCAN+rVV10": [-0.32, 1.02, 2.3, 4.2, 5.5], "optB88-vdW": [-0.27, 1.06, 1.8, 3.8, 5.2], "RPBE": [0.99, 2.5, 4.4, 5.7], "bonds_at_the_saddle": "C–H 1.62 Å", "log10_prefactor": 13.1}, {"step": "CHC* + C2* → CCHCC*", "times": "3/2", "rev-vdW-DF2": [-0.45, 0.74, 4.9, 6.3, 7.3], "r²SCAN+rVV10": [-0.42, 0.66, 5.7, 6.9, 7.8], "optB88-vdW": [-0.37, 0.85, 3.7, 5.3, 6.4], "RPBE": [-0.64, 0.68, 5.6, 6.8, 7.7], "bonds_at_the_saddle": "C–C 2.13 Å", "log10_prefactor": 12.8}, {"step": "2 H* → H2*, with no saddle by assumption", "times": "25/4", "note": "Many starts of H2* fell apart as they relaxed on the learned potential PET-MAD, so the simulation lets it split and rejoin with no saddle, beside any path that has one. DFT didn't test that.", "reaction_energy_eV": {"rev-vdW-DF2": 1.43, "r²SCAN+rVV10": 1.67, "optB88-vdW": 1.3, "RPBE": 1.2}}, {"step": "H2* → H2(g)", "times": "25/4", "rev-vdW-DF2": [0.04, 0.04, 11.6, 11.5, 11.4], "r²SCAN+rVV10": [0.04, 0.04, 11.7, 11.6, 11.5], "optB88-vdW": [0.05, 0.05, 11.5, 11.4, 11.3], "RPBE": [0.0, 0.0, 12.1, 11.9, 11.8], "log10_prefactor": 11.9}, {"step": "Co* → Co(s)", "note": "r²SCAN+rVV10's energy is left out, since the adatom's borrowed change with spin wouldn't cancel against the solid's own. That functional's simulation still uses it.", "reaction_energy_eV": {"rev-vdW-DF2": -0.96, "optB88-vdW": -0.91, "RPBE": -0.7}}]}, {"dose": "AlCl3", "sum": "AlCl3(g) → AlCl* + 2 Cl*", "steps": [{"step": "AlCl3(g) → AlCl3*", "rev-vdW-DF2": [-1.95, 0.0, 4.0, 4.7, 4.8], "r²SCAN+rVV10": [-2.07, 0.0, 3.1, 4.2, 4.7], "optB88-vdW": [-1.96, 0.0, 3.8, 4.7, 4.8], "RPBE": [-0.97, 0.0, 4.8, 4.8, 4.8]}, {"step": "AlCl3* → AlCl2* + Cl*, with no saddle by assumption", "note": "Many starts of AlCl3* fell apart as they relaxed on the learned potential PET-MAD, so the simulation lets it split and rejoin with no saddle, beside any path that has one. DFT didn't test that.", "reaction_energy_eV": {"rev-vdW-DF2": -0.4, "r²SCAN+rVV10": -0.63, "optB88-vdW": -0.3, "RPBE": -0.29}}, {"step": "AlCl2* → AlCl* + Cl*", "rev-vdW-DF2": [-0.33, 0.19, 10.6, 10.9, 11.2], "r²SCAN+rVV10": [-0.38, 0.22, 10.2, 10.6, 10.9], "optB88-vdW": [-0.27, 0.21, 10.4, 10.8, 11.0], "RPBE": [-0.22, 0.23, 10.2, 10.6, 10.9], "bonds_at_the_saddle": "Al–Cl 2.54 Å", "log10_prefactor": 12.6}]}, {"dose": "H2", "sum": "Co(s) + AlCl* + 2 CCHCHCC* + 3/2 CCHCC* + 51/4 H2(g) + 2 Cl* → CoAl(s) + 7 C2H4(g) + 3 HCl(g) + 2 C*", "steps": [{"step": "CCHCHCC* → CHCHCC* + C*", "times": "2", "rev-vdW-DF2": [0.51, 1.64, -4.9, -1.9, 0.1], "r²SCAN+rVV10": [0.36, 1.57, -4.2, -1.3, 0.7], "optB88-vdW": [0.54, 1.69, -5.4, -2.4, -0.2], "RPBE": [0.81, 1.89, -7.6, -4.2, -1.8], "bonds_at_the_saddle": "C–C 1.96 Å", "log10_prefactor": 12.5}, {"step": "CHCHCC* → CCHCC* + H*", "times": "2", "rev-vdW-DF2": [-0.14, 0.55, 9.1, 9.9, 10.5], "r²SCAN+rVV10": [-0.21, 0.56, 9.0, 9.8, 10.4], "optB88-vdW": [-0.07, 0.63, 8.2, 9.1, 9.8], "RPBE": [-0.07, 0.63, 8.2, 9.1, 9.8], "bonds_at_the_saddle": "C–H 1.60 Å", "log10_prefactor": 14.7}, {"step": "CCHCC* → CHC* + C2*", "times": "7/2", "rev-vdW-DF2": [0.45, 1.19, 0.2, 2.3, 3.8], "r²SCAN+rVV10": [0.42, 1.09, 1.2, 3.2, 4.5], "optB88-vdW": [0.37, 1.22, -0.2, 2.0, 3.6], "RPBE": [0.64, 1.32, -1.2, 1.2, 2.8], "bonds_at_the_saddle": "C–C 2.13 Å", "log10_prefactor": 12.7}, {"step": "H2(g) → H2*", "times": "51/4", "rev-vdW-DF2": [-0.04, 0.0, 5.8, 5.7, 5.7], "r²SCAN+rVV10": [-0.04, 0.0, 5.8, 5.7, 5.7], "optB88-vdW": [-0.05, 0.0, 5.8, 5.7, 5.7], "RPBE": [0.0, 0.0, 5.8, 5.7, 5.7]}, {"step": "AlCl* → Al* + Cl*", "rev-vdW-DF2": [0.5, 0.98, 2.1, 3.9, 5.1], "r²SCAN+rVV10": [0.5, 1.08, 0.9, 2.9, 4.3], "optB88-vdW": [0.57, 1.0, 1.8, 3.7, 5.0], "RPBE": [0.92, 1.28, -1.2, 1.2, 2.8], "bonds_at_the_saddle": "Al–Cl 2.60 Å", "log10_prefactor": 12.4}, {"step": "H2* → 2 H*, with no saddle by assumption", "times": "51/4", "note": "Many starts of H2* fell apart as they relaxed on the learned potential PET-MAD, so the simulation lets it split and rejoin with no saddle, beside any path that has one. DFT didn't test that.", "reaction_energy_eV": {"rev-vdW-DF2": -1.43, "r²SCAN+rVV10": -1.67, "optB88-vdW": -1.3, "RPBE": -1.2}}, {"step": "C2* + H* → CHC*", "times": "7/2", "values": "as above"}, {"step": "CHC* + H* → CH2C*", "times": "7", "rev-vdW-DF2": [0.02, 0.92, 3.8, 5.5, 6.7], "r²SCAN+rVV10": [0.06, 0.96, 3.3, 5.1, 6.4], "optB88-vdW": [0.0, 0.95, 3.4, 5.2, 6.5], "RPBE": [-0.16, 0.81, 4.9, 6.4, 7.5], "bonds_at_the_saddle": "C–H 1.48 Å", "log10_prefactor": 13.6}, {"step": "CH2C* + H* → CH2CH*", "times": "7", "rev-vdW-DF2": [0.51, 0.88, 3.4, 5.1, 6.2], "r²SCAN+rVV10": [0.62, 1.01, 2.1, 4.0, 5.3], "optB88-vdW": [0.47, 0.86, 3.6, 5.2, 6.4], "RPBE": [0.91, 3.1, 4.8, 6.0], "bonds_at_the_saddle": "C–H 1.58 Å", "log10_prefactor": 12.8}, {"step": "CH2CH* + H* → C2H4*", "times": "7", "rev-vdW-DF2": [0.2, 0.5, 7.4, 8.4, 9.1], "r²SCAN+rVV10": [0.22, 0.52, 7.3, 8.3, 9.0], "optB88-vdW": [0.18, 0.52, 7.3, 8.3, 9.0], "RPBE": [0.16, 0.51, 7.4, 8.3, 9.0], "bonds_at_the_saddle": "C–H 1.70 Å", "log10_prefactor": 12.8}, {"step": "C2H4* → C2H4(g)", "times": "7", "rev-vdW-DF2": [1.4, 1.4, 2.4, 5.0, 6.7], "r²SCAN+rVV10": [1.69, 1.69, -0.7, 2.4, 4.5], "optB88-vdW": [4.0, 6.3, 7.8], "RPBE": [0.61, 0.61, 10.8, 11.9, 12.6], "log10_prefactor": 17.2}, {"step": "Co(s) + Al* → CoAl(s)", "reaction_energy_eV": {"rev-vdW-DF2": -0.65, "r²SCAN+rVV10": -0.53, "optB88-vdW": -0.62, "RPBE": -0.77}}, {"step": "Cl* + H* → HCl*", "times": "3", "rev-vdW-DF2": [2.02, 2.03, -8.1, -4.3, -1.6], "r²SCAN+rVV10": [2.31, 2.31, -10.3, -6.1, -3.1], "optB88-vdW": [1.94, 2.0, -7.7, -3.9, -1.3], "RPBE": [1.63, 1.85, -6.1, -2.6, -0.2], "bonds_at_the_saddle": "Cl–H 1.33 Å", "log10_prefactor": 13.6}, {"step": "HCl* → HCl(g)", "times": "3", "rev-vdW-DF2": [0.26, 0.26, 11.4, 11.8, 12.0], "r²SCAN+rVV10": [0.26, 0.26, 11.4, 11.8, 12.0], "optB88-vdW": [0.28, 0.28, 11.2, 11.6, 11.8], "RPBE": [0.01, 0.01, 13.0, 13.1, 13.1], "log10_prefactor": 14.1}]}]}, "competing_reactions": {"fastest_steps_of_each_reactant_and_ligand": {"Co(EtCp)2*": [{"step": "Co(EtCp)2* → Co(cyclo[C(CHCH3)CHCHCHCH])(EtCp)* + H*", "values": "as above"}, {"step": "Co(EtCp)2* → Co(EtCp)2(g)", "rev-vdW-DF2": [1.73, 1.73, 1.4, 4.5, 6.7], "r²SCAN+rVV10": [1.8, 1.8, 0.6, 3.9, 6.2], "optB88-vdW": [1.65, 1.65, 2.2, 5.2, 7.3], "RPBE": [-0.12, 0.0, 13.0, 13.1, 13.1], "log10_prefactor": 19.8}, {"step": "Co(EtCp)2* → Co(EtCp)* + (EtCp)*", "note": "Its top is the highest of several saddles.", "rev-vdW-DF2": [-1.36, 1.4, 3.4, 4.8], "r²SCAN+rVV10": [-1.32, 1.32, -0.3, 2.0, 3.7], "optB88-vdW": [-1.38, 1.13, 1.8, 3.7, 5.1], "RPBE": [-1.24, 1.05, 2.5, 4.4, 5.7], "bonds_at_the_saddle": "Co–C 2.04 Å", "log10_prefactor": 13.6}], "AlCl3*": [{"step": "AlCl3* → AlCl2* + Cl*, with no saddle by assumption", "values": "as above"}, {"step": "AlCl3* → AlCl2* + Cl*", "note": "Its top is the highest of several saddles.", "rev-vdW-DF2": [-0.4, 8.6, 9.3, 9.8], "r²SCAN+rVV10": [-0.63, 0.2, 10.2, 10.6, 10.9], "optB88-vdW": [-0.3, 0.43, 7.8, 8.6, 9.1], "RPBE": [-0.29, 0.48, 7.2, 8.1, 8.8], "bonds_at_the_saddle": "Al–Cl 2.51 Å", "log10_prefactor": 12.4}, {"step": "AlCl3* → AlCl3(g)", "rev-vdW-DF2": [1.95, 1.95, -3.9, -0.4, 2.0], "r²SCAN+rVV10": [2.07, 2.07, -5.1, -1.5, 1.1], "optB88-vdW": [1.96, 1.96, -4.0, -0.5, 1.9], "RPBE": [0.97, 0.97, 6.6, 8.2, 9.3], "log10_prefactor": 16.7}], "H2*": [{"step": "H2* → H2(g)", "values": "as above"}, {"step": "H2* → 2 H*", "rev-vdW-DF2": [-1.43, 0.07, 10.5, 10.5, 10.6], "r²SCAN+rVV10": [-1.67, 0.01, 11.1, 11.1, 11.1], "optB88-vdW": [-1.3, 0.08, 10.3, 10.4, 10.5], "RPBE": [-1.2, 9.6, 9.8, 10.0], "bonds_at_the_saddle": "H–H 0.76 Å", "log10_prefactor": 11.1}], "(EtCp)*": [{"step": "(EtCp)* → cyclo[C(CHCH3)CHCHCHCH]* + H*", "rev-vdW-DF2": [0.25, 11.1, 11.3, 11.5], "r²SCAN+rVV10": [-0.66, 12.2, 12.2, 12.2], "optB88-vdW": [-0.36, 0.34, 10.2, 10.6, 10.8], "RPBE": [-0.24, 0.49, 8.6, 9.2, 9.7], "bonds_at_the_saddle": "C–H 1.46 Å", "log10_prefactor": 13.5}]}, "the_precursor_alone": {"about": "One dose and purge of the precursor on the clean face at 400 °C, in rev-vdW-DF2's simulation.", "gases_given_off_less_taken_up_per_nm2": {"H2(g)": 9.9, "Co(EtCp)2(g)": -1.6}, "left_on_each_nm2": {"CCHCHCC*": 2.3, "CCHCC*": 1.6, "CCHCHCHC*": 0.94, "Co*": 0.28}, "one_of_its_routes": "Co(EtCp)2(g) → Co(s) + 2 CCHCHCHC* + CCHCC* + 11/2 H2(g)", "steps": [{"step": "Co(EtCp)2(g) → Co(EtCp)2*", "values": "as above"}, {"step": "Co(EtCp)2* → Co(cyclo[C(CHCH3)CHCHCHCH])(EtCp)* + H*", "values": "as above"}, {"step": "Co(cyclo[C(CHCH3)CHCHCHCH])(EtCp)* → Co(EtCp)* + cyclo[C(CHCH3)CHCHCHCH]*", "values": "as above"}, {"step": "Co(EtCp)* → Co(cyclo[C(CHCH3)CHCHCHCH])* + H*", "values": "as above"}, {"step": "Co(cyclo[C(CHCH3)CHCHCHCH])* → Co* + cyclo[C(CHCH3)CHCHCHCH]*", "values": "as above"}, {"step": "cyclo[C(CHCH3)CHCHCHCH]* → cyclo[C(CHCH2)CHCHCHCH]* + H*", "times": "2", "values": "as above"}, {"step": "cyclo[C(CHCH2)CHCHCHCH]* → cyclo[C(CHCH)CHCHCHCH]* + H*", "times": "2", "values": "as above"}, {"step": "cyclo[C(CHCH)CHCHCHCH]* → cyclo[C(CCH)CHCHCHCH]* + H*", "times": "2", "values": "as above"}, {"step": "cyclo[C(CCH)CHCHCHCH]* → cyclo[C(CCH)CCHCHCH]* + H*", "times": "2", "values": "as above"}, {"step": "cyclo[C(CCH)CCHCHCH]* → cyclo[C(CC)CCHCHCH]* + H*", "times": "2", "values": "as above"}, {"step": "cyclo[C(CC)CCHCHCH]* → CCHCHCHCCC*", "times": "2", "values": "as above"}, {"step": "CCHCHCHCCC* → CCHCHCHC* + C2*", "times": "2", "values": "as above"}, {"step": "C2* + H* → CHC*", "values": "as above"}, {"step": "CHC* + C2* → CCHCC*", "values": "as above"}, {"step": "2 H* → H2*, with no saddle by assumption", "times": "11/2", "values": "as above"}, {"step": "H2* → H2(g)", "times": "11/2", "values": "as above"}, {"step": "Co* → Co(s)", "values": "as above"}]}, "by_thermodynamics": {"about": "Each reactant's most favourable overall reaction by itself or with the film, whatever its rate, among the calculated solids and this network's gases, by rev-vdW-DF2's free energy at 300 °C.", "Co(EtCp)2": {"reaction": "Co(EtCp)2(g) → Co(s) + 19/2 C(s) + 9/2 CH4(g)", "electronic energy, and free energy at 200, 300 and 400 °C with each gas at 1 bar, in eV": {"rev-vdW-DF2": [-5.18, -7.31, -7.7, -8.08], "r²SCAN+rVV10": [-5.29, -7.42, -7.81, -8.19], "optB88-vdW": [-5.34, -7.47, -7.86, -8.23], "RPBE": [-4.39, -6.52, -6.92, -7.29]}, "agreement": "The functionals agree on the sign at 300 °C, where they differ by up to 0.94 eV, or 12% of its mean size."}, "AlCl3": {"reaction": "AlCl3(g) → 1/2 [AlCl3]2(g)", "electronic energy, and free energy at 200, 300 and 400 °C with each gas at 1 bar, in eV": {"rev-vdW-DF2": [-0.63, -0.22, -0.14, -0.06], "r²SCAN+rVV10": [-0.72, -0.3, -0.23], "optB88-vdW": [-0.65, -0.24, -0.16, -0.08], "RPBE": [-0.05, 0.03, 0.11]}}, "H2": "none"}, "decomposition_in_the_gas": {"method": "Single points in Gaussian bases in our DFT code, on PBE0-D3(BJ) structures, for the single steps that a search with the learned potential OrbMol-v2 found likeliest. Saddles have transition-state theory's rates, and bonds that break without one a ceiling, from rejoining at every collision. The rates are for 10 Pa of the vapour in 100 Pa of N2, and are forward ones alone, so less is lost where the products rejoin. Surfaces, chains and routes of several steps aren't counted, and can be far faster. Against 5 measured rates of silanes' and aluminium alkyls' eliminations at high pressure, the rates were off by a mean factor of 18.1 in ωB97M-V, 19.8 in PBE0-D3(BJ) and 86.0 in r²SCAN-D4. As free-energy barriers, in ωB97M-V, 8 differences between them of over 0.2 eV (0.68 on average) were 29% off, and 100% had the right sign. So ωB97M-V missed our pass mark (tenfold, with differences under 50% off and 85% right in sign). No transition metal's rate was checked, nor the slowing at low pressure. These rates aren't in the simulation.", "Co(EtCp)2": {"fastest_at_400_°C": "Co(EtCp)2 → Co(cyclo[C(CH2)CHCHCHCH])(EtCp) + CH3", "doubts": ["Some of these results are doubtful; see the notes after them."], "log10 of a ceiling on the calculated channels' forward rate per second at 200, 300 and 400 °C": {"ωB97M-V": [-14.2, -8.6, -4.6], "PBE0-D3(BJ)": [-12.2, -7.0, -3.3], "r²SCAN-D4": [-6.2, -2.0, 0.9], "ωB97M(2)": [-1.8, 1.6, 4.0]}, "notes_on_the_results": {"doubts": ["The energy of Co(EtCp)2 → Co(cyclo[C(CH2)CHCHCHCH])(EtCp) + CH3 by ωB97M(2) lies 40 kJ/mol outside the other functionals' 238 to 310 (all electronic). Either side may be wrong."]}}, "AlCl3": {"fastest_at_400_°C": "AlCl3 → AlCl2 + Cl", "log10 of a ceiling on the calculated channels' forward rate per second at 200, 300 and 400 °C": {"ωB97M-V": [-40.4, -30.4, -24.0], "PBE0-D3(BJ)": [-38.6, -28.8, -22.6], "r²SCAN-D4": [-38.8, -29.1, -22.9], "ωB97M(2)": [-39.3, -29.6, -23.4], "CCSD(T)": [-39.3, -29.6, -23.4]}, "notes_on_the_results": {"doubts": ["The splitting of Al2Cl6 isn't counted as decomposition. In ωB97M-V, 0.134% of the formula units in 10 Pa are single AlCl3 at 100 °C, and 99.8% at 400 °C. The total lacks their reactions with each other, and the oligomers' own channels."]}}, "H2": {"fastest_at_400_°C": "H2 → 2 H", "log10 of a ceiling on the calculated channels' forward rate per second at 200, 300 and 400 °C": {"ωB97M-V": [-39.8, -31.6, -25.8], "PBE0-D3(BJ)": [-38.0, -30.1, -24.5], "r²SCAN-D4": [-39.4, -31.3, -25.6], "ωB97M(2)": [-39.8, -31.6, -25.8], "CCSD(T)": [-40.2, -31.9, -26.1]}}}}, "simulated_growth": {"about": "Simulated every 25 °C. Growth is the metal's atoms a nm² in the last cycle, and counts from 0.15. It's unlimited, as in chemical vapour deposition, if it's over 30 or if a dose of the precursor by itself still deposits over a quarter as much after 200 to 1,900 s of it, on the shared steps, which lack any traps or routes that this cycle's add. That deposit may then still be changing, by tenfold or more. What one reactant deposits otherwise is named at about that share, and etching is a net loss of the metal. Such rates assume an endless supply of gas. Self-limited growth needn't be saturated, since the cycle may clear the residues that stop a reactant by itself. A window is where growth is self-limited, the metal's share of the deposit is within 9 at.% of the film's, the precursor doesn't go on depositing with its residues, and no foreign solid is named. One is named only if it's favoured at the end of every dose (in unlimited growth, of the precursor's), among the elements and the incomplete set of compounds, nearly all binary, that were calculated. The face also has to hold over one atom a nm² of each of its foreign elements, even if only in whole ligands, so a solid may be favoured within a window too. Of several, the one that gains most for each of its atoms is named, though another may be more stable. All four functionals put every checked deposition from a halide, a carbonyl or RuO4 too far uphill, by about half of its enthalpy's mean size, so a lack of growth, or etching, may be false even where they agree.", "doubt": "The precursor's carbon has no sink in the model's main runs, so any that stays shuts the face, and limits the growth by assumption. A lack of deposition by the precursor alone, or a window's upper end, is therefore no sign that it's stable. In the other limit, if its carbon can also become graphite with no barrier, which may be too easy, the precursor alone first goes on depositing at 550 °C in rev-vdW-DF2. Only bare C atoms and chains become graphite, so any other fragments can jam the face, and delay that by over 100 K.", "rev-vdW-DF2": {"outcomes": {"50 to 350 °C": "no growth of CoAl", "375 to 400 °C": "self-limited growth, off the film's composition, with solid C favoured", "425 to 450 °C": "self-limited growth, with solid C favoured", "475 °C": "self-limited growth, off the film's composition, with solid C favoured; a dose converts or removes nearly all of the main solid within reach, so the amounts may depend on that assumed depth", "500 to 625 °C": "self-limited growth, off the film's composition", "650 °C": "no growth of CoAl"}, "°C": [100, 150, 200, 250, 300, 350, 400], "Co in a cycle": [0, 0, 0, 0, 0, 0.046, 0.49], "Al in a cycle": [0, 0, 0, 0, 0, 0.02, 0.26], "Co from the precursor alone, with no sink for its carbon": [0, 0, 0, 0, 0, 0, 0], "Co from the precursor alone, if its residues can form solids, and its carbon graphite, with no barrier": [0, 0, 0, 0, 0, 0, 0], "still_changing_in_the_last_cycle": "150 °C", "C left in broken ligands by its first dose": [18, 23, 23, 23, 23, 23, 22], "at_350_°C_where_the_cycles_give_no_growth": {"left_on_each_nm2": {"AlCl*": 4.8, "CCHCHCC*": 3.5, "Cl*": 1.7, "CCHCHCHC*": 0.97}, "most_limiting_step": "CCHCHCC* → CHCHCC* + C*, in the dose and purge of H2. Its barrier on the bare face is 1.64 eV. Made ten times faster both ways, it raises the growth a few cycles later from 0.046 to 0.18, the most of 23 tried that pile up no residue. Over the last 20 of 200 more cycles the mean growth is 0.19 with that haste, and 0.046 without."}}, "r²SCAN+rVV10": {"outcomes": {"50 to 325 °C": "no growth of CoAl", "350 to 400 °C": "self-limited growth, off the film's composition", "425 °C": "self-limited growth, off the film's composition, with solid C favoured", "450 to 550 °C": "self-limited growth, off the film's composition", "575 °C": "self-limited growth", "600 to 625 °C": "self-limited growth, off the film's composition; a dose converts or removes nearly all of the main solid within reach, so the amounts may depend on that assumed depth", "650 °C": "no growth of CoAl; a dose converts or removes nearly all of the main solid within reach, so the amounts may depend on that assumed depth"}, "°C": [100, 150, 200, 250, 300, 350, 400], "Co in a cycle": [0.0056, 0, 0, 0, 0, 0.16, 0.62], "Al in a cycle": [0, 0, 0, 0, 0, 0, 0], "Co from the precursor alone, with no sink for its carbon": [0, 0, 0, 0, 0, 0, 0], "Co from the precursor alone, if its residues can form solids, and its carbon graphite, with no barrier": [0, 0.011, 0, 0, 0, 0, 0], "C left in broken ligands by its first dose": [17, 19, 22, 23, 23, 23, 22], "at_325_°C_where_the_cycles_give_no_growth": {"left_on_each_nm2": {"AlCl*": 7.6, "CCHCHCC*": 2.5, "CCHCHCHC*": 1.6, "H*": 1.1}, "most_limiting_step": "C2H2* → 2 CH*, in the dose and purge of H2. Its barrier on the bare face is 1.71 eV. Made ten times faster both ways, it raises the growth a few cycles later from 0.046 to 0.075, the most of 16 tried that pile up no residue. Over the last 20 of 200 more cycles the mean growth is 0.075 with that haste, and 0.046 without."}}, "optB88-vdW": {"outcomes": {"50 to 350 °C": "no growth of CoAl", "375 °C": "no growth of CoAl, with solid C favoured", "400 to 475 °C": "self-limited growth, off the film's composition, with solid C favoured", "500 to 600 °C": "self-limited growth, off the film's composition", "625 °C": "no growth of CoAl", "650 °C": "etching"}, "°C": [100, 150, 200, 250, 300, 350, 400], "Co in a cycle": [0, 0, 0, 0, 0, 0.0075, 0.3], "Al in a cycle": [0, 0, 0, 0, 0, 0, 0.035], "Co from the precursor alone, with no sink for its carbon": [0, 0, 0, 0, 0, 0, 0], "Co from the precursor alone, if its residues can form solids, and its carbon graphite, with no barrier": [0, 0, 0, 0, 0, 0, 0], "C left in broken ligands by its first dose": [18, 23, 23, 23, 23, 23, 22], "at_375_°C_where_the_cycles_give_no_growth": {"left_on_each_nm2": {"AlCl*": 6.3, "CCHCHCC*": 2.8, "CCHCHCHC*": 1.6, "Cl*": 0.66}, "most_limiting_step": "CCHCHCC* → CHCHCC* + C*, in the dose and purge of H2. Its barrier on the bare face is 1.69 eV. Made ten times faster both ways, it raises the growth a few cycles later from 0.059 to 0.24, the most of 21 tried that pile up no residue. Over the last 20 of 200 more cycles the mean growth is 0.24 with that haste, and 0.059 without."}}, "RPBE": {"outcomes": {"50 to 475 °C": "no growth of CoAl", "500 to 550 °C": "etching", "575 to 650 °C": "etching; a dose converts or removes nearly all of the main solid within reach, so the amounts may depend on that assumed depth"}, "°C": [100, 150, 200, 250, 300, 350, 400], "Co in a cycle": [0, 0, 0, 0, 0, 0, 0], "Al in a cycle": [0, 0, 0, 0, 0, -0.034, -0.023], "Co from the precursor alone, with no sink for its carbon": [0, 0, 0, 0, 0, 0, 0], "Co from the precursor alone, if its residues can form solids, and its carbon graphite, with no barrier": [0, 0, 0, 0, 0, 0, 0], "still_changing_in_the_last_cycle": "375 to 425 °C", "where_the_film_loses_almost_only_Al,_which_can't_last": "75 and 350 °C", "C left in broken ligands by its first dose": [0, 0, 0, 0, 0, 0, 0], "at_400_°C_where_the_cycles_give_no_growth": {"left_on_each_nm2": {"Co*": 2.0, "AlCl*": 0.26}}}, "rev-vdW-DF2, if every adsorbate crowds every other": {"50 to 350 °C": "no growth of CoAl", "375 °C": "self-limited growth, off the film's composition", "400 to 475 °C": "self-limited growth, off the film's composition, with solid C favoured", "500 to 625 °C": "self-limited growth, off the film's composition", "650 °C": "no growth of CoAl"}, "rev-vdW-DF2, if a metal atom can join or leave the film with one halogen, as at a kink": {"50 to 350 °C": "no growth of CoAl", "375 to 400 °C": "self-limited growth, off the film's composition, with solid C favoured", "425 to 450 °C": "self-limited growth, with solid C favoured", "475 °C": "self-limited growth, off the film's composition, with solid C favoured; a dose converts or removes nearly all of the main solid within reach, so the amounts may depend on that assumed depth", "500 to 625 °C": "self-limited growth, off the film's composition", "650 °C": "no growth of CoAl"}}, "one_simulated_cycle": {"about": "Cycle 100 of rev-vdW-DF2's simulation at 400 °C, on each nm². Only the largest amounts are given.", "doses": [{"dose": "Co(EtCp)2", "gases_given_off_less_taken_up": {"H2(g)": 3.0, "Co(EtCp)2(g)": -0.49}, "left_after_its_purge": {"AlCl*": 3.1, "CCHCHCC*": 3.0, "Cl*": 2.2, "CCHCC*": 1.6, "Co*": 0.3}, "change_in_solids": {"Co(s)": 0.49}}, {"dose": "AlCl3", "gases_given_off_less_taken_up": {"AlCl3(g)": -0.31, "AlCl(g)": 0.054, "H2(g)": 0.012, "[AlCl3]2(g)": -0.0057}, "left_after_its_purge": {"AlCl*": 4.3, "CCHCHCC*": 3.0, "Cl*": 1.9, "CCHCC*": 1.6, "Co*": 0.3}, "change_in_solids": {"CoAl(s)": -0.92, "Co(s)": 0.92}}, {"dose": "H2", "gases_given_off_less_taken_up": {"H2(g)": -8.4, "CH4(g)": 2.5, "C2H4(g)": 2.2, "HCl(g)": 0.88, "AlCl3(g)": 0.0051}, "left_after_its_purge": {"AlCl*": 3.1, "Cl*": 2.2, "CCHCHCC*": 1.9, "C*": 1.4, "CCHCC*": 0.76, "Co*": 0.3}, "change_in_solids": {"CoAl(s)": 1.2, "Co(s)": -1.2}}]}, "simulated_window_up_to_400_°C": {"rev-vdW-DF2": "none", "r²SCAN+rVV10": "none", "optB88-vdW": "none", "RPBE": "none", "agreement": "No functional has one.", "rev-vdW-DF2, if every adsorbate crowds every other": "none", "rev-vdW-DF2, if a metal atom can join or leave the film with one halogen, as at a kink": "none", "self-limited growth, without the window's other conditions": {"rev-vdW-DF2": "375 to 400 °C", "r²SCAN+rVV10": "350 to 400 °C", "optB88-vdW": "400 °C", "RPBE": "none"}}}